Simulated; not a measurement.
{"formula": "BiNbO4", "space_group": "Pnna", "property": "relaxed structure and ground state", "method": {"name": "RPBE", "program": "dft", "in_general": "The crystal is relaxed with density functional theory in a plane-wave PAW code, using RPBE, a GGA functional, with spin. DFT starts from a learned potential's guess (PET-MAD or PET-OMat) where that lies near the starting structure, and from the starting structure too where the guess goes far. A few collinear magnetic orders are tried wherever a moment survives, and the relaxation keeps the starting symmetry unless such an order lowers it. All this is at 0 K, for perfectly ordered crystals, without zero-point energy, spin–orbit coupling, a Hubbard U or long-range dispersion forces.", "caveats": ["Spin–orbit coupling, which is left out, may narrow this gap. In our tests on 266 insulators with bismuth, pooled over methods from PBE and r²SCAN to hybrids and G₀W₀, it took 0.45 eV off the gap in the median, and up to 1.7."]}, "structure": {"cell": {"a": 5.912, "b": 11.936, "c": 5.159}, "sites": [["Bi", "4c", 0.25, 0, 0.2038], ["Nb", "4d", 0.6514, 0.25, 0.25], ["O", "8e", 0.0799, 0.0986, 0.9078], ["O", "8e", 0.1528, 0.6972, 0.0001]], "relaxed_in": "RPBE", "starting_structure": "a measured one from the Crystallography Open Database", "before_relaxation": {"space_group": "Pnna", "cell": {"a": 5.683, "b": 11.717, "c": 4.985}, "sites": [["Bi", "4c", 0.25, 0, 0.2186], ["Nb", "4d", 0.6502, 0.25, 0.25], ["O", "8e", 0.083, 0.097, 0.907], ["O", "8e", 0.145, 0.686, 0.005]]}}, "values": {"volume_Å3_per_atom": 15.17, "density_g_per_cm3": 6.68, "formation_energy_eV_per_atom": -1.963, "band_gap_eV": 3.12, "least_direct_gap_eV": 3.26, "magnetic_order": "none"}, "measured": ["Measured at an unlisted temperature: a = 5.683 Å, b = 11.717 Å and c = 4.985 Å (Lee et al., Journal of Solid State Chemistry 174, 310, 2003; COD 1532718). The relaxed volume is 9.7% larger. In the measured cell, the relaxed fractional coordinates put every atom within 0.15 Å of its measured place."], "notes_on_the_results": {"notes": ["Relaxed BiNbO₄: space group Pnna, 24 atoms in the primitive cell, 15.17 Å³ per atom, 6.68 g/cm³", "Neighbours: Bi has 6 O (2 at 2.17, 2 at 2.35 and 2 at 2.86 Å). Nb has 6 O (2 at 1.84, 2 at 2.03 and 2 at 2.30 Å) [NbO₆ octahedron, uneven bonds, angles 77 to 102°]. O1 has 1 Nb at 2.03 Å and 2 Bi at 2.17 and 2.35 Å. O2 has 2 Nb at 1.84 and 2.30 Å (142° apart) and 1 Bi at 2.86 Å. The shortest Bi–Bi distance is 3.63 Å, Bi–Nb 3.82 Å and Nb–Nb 3.92 Å.", "Formation energy: −1.963 eV per atom, from rhombohedral Bi (space group R-3m), bcc Nb (space group Im-3m) and O₂ molecules.", "Magnetism: no moments survive from a start with parallel spins.", "Band gap (RPBE): 3.12 eV, indirect, from Γ to a point near k = (0.5, 0.06, 0.38). The least direct gap is 3.26 eV, at a point near k = (0.11, 0, 0). Spin–orbit coupling, which is left out, may narrow this gap. In our tests on 266 insulators with bismuth, pooled over methods from PBE and r²SCAN to hybrids and G₀W₀, it took 0.45 eV off the gap in the median, and up to 1.7. Here k is in the reciprocal axes of the conventional cell."]}, "run_times": {"this_calculation": ["RPBE single point, 2 runs (24 atoms): 22 s (120 k-points) and 68 s (24 k-points, spin-polarised) on 4 vCPUs (Intel Xeon).", "RPBE relaxation (24 atoms, 24 k-points, 8 steps): 96 s on 4 vCPUs (Intel Xeon).", "RPBE single point with band energies (24 atoms, 24 k-points, bands at 57 k-points): 6 s on 16 vCPUs (AMD EPYC).", "RPBE single point with band energies (24 atoms, 24 k-points, bands at 38 k-points): 86 s on 4 vCPUs (Intel Xeon).", "Together these used 20 vCPU-minutes."]}}